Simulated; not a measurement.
{"formula": "NbFe2Ni8", "space_group": "C2/m", "property": "magnetic ground state among collinear orders", "method": {"name": "r²SCAN", "program": "dft", "known_error": "On metals of V to Ni other than oxides and halides in our tests, it told rightly whether a magnet has a net moment or is an antiferromagnet in 82 of 96, made strong magnets' net moments 14% too large on average, and gave moments to 13 of 22 that have no magnetic order. Its competing phases and elements may have used any of our builds. Put on one zero, their energies agreed within 0.13 meV per atom in nine of ten, but about one magnetic run in fifty ended in another state."}, "notes": ["The moments are spins alone, and a site's is that within a sphere whose radius is about 0.4 of its atom's shortest bond.", "A label such as Ni1 counts that element's sites, in the structure's order.", "Moments that are too large can reverse the polarisation's sign, as they do in iron.", "r²SCAN puts the magnetic metals Cr, Fe and Co too low in energy beside many of their compounds, so one that has been made can seem unstable, most of all where that element is among its competing phases.", "In our tests r²SCAN made most magnetic metals' net moments too large, a few by over half. A weak moment can be several times too large, and even a large one may not be real."], "caution": "Some of these results are doubtful; see the notes after them.", "structure": {"cell": {"a": 12.862, "b": 3.561, "c": 5.677, "beta": 105.8}, "sites": [["Nb", "2a", 0, 0, 0], ["Fe", "4i", 0.2761, 0, 0.3553], ["Ni", "4i", 0.0951, 0, 0.459], ["Ni", "4i", 0.1846, 0, 0.9141], ["Ni", "4i", 0.3588, 0, 0.8101], ["Ni", "4i", 0.4546, 0, 0.2798]], "relaxed_in": "r²SCAN", "starting_structure": "a calculated one from the Alexandria database"}, "values": {"magnetic_order": "ferromagnetic", "kind_of_order_is_decided_in_this_method": true, "net_moment_μB_per_formula_unit": 9.53, "magnetisation_T": 0.89, "site_moments_μB": {"Nb": -0.14, "Fe": 3.12, "Ni1": 0.64, "Ni2": 0.58, "Ni3": 0.52, "Ni4": 0.29}, "spin_polarisation_at_fermi_level_percent": -40, "list_of_orders": [{"order": "parallel spins", "energy_meV_per_magnetic_atom": 0}, {"order": "spins opposed in none of the Fe–Fe pairs at 2.63 Å, none at 4.29 Å and half at 5.54 Å", "energy_meV_per_magnetic_atom": 4.7}, {"order": "spins opposed in none of the Fe–Fe pairs at 2.63 Å, none at 4.29 Å and all at 5.54 Å", "energy_meV_per_magnetic_atom": 9.1}, {"order": "spins opposed in none of the Fe–Fe pairs at 2.63 Å, all at 4.29 Å and none at 5.54 Å", "energy_meV_per_magnetic_atom": 18.8}, {"order": "spins opposed in all of the Fe–Fe pairs at 2.63 Å, none at 4.29 Å and none at 5.54 Å", "energy_meV_per_magnetic_atom": 41}]}, "ground_state": {"method": "r²SCAN", "program": "dft", "energy_above_hull_meV_per_atom": 78}, "notes_on_the_results": {"notes": ["By their coarse meshes of k-points, the list's energies can be several meV off.", "The polarisation is averaged over about 0.1 eV, and is negative since it favours the minority spin.", "This is the lowest state found from 15 collinear starts. The list's distances and energies, per magnetic atom, are from rougher runs with fewer k-points, on the structure relaxed from parallel spins. With the two compared states relaxed and with the full k-points, the best other state of short period (spins opposed in none of the pairs at 2.63 Å, none at 4.29 Å and all at 5.54 Å) lies 8.8 meV per magnetic atom higher. An order that turns over less often, as with two layers up and two down, or unevenly, as with one spin in four, lies closer to parallel spins, at +4.6 meV per magnetic atom with the full k-points, but isn't counted as the best other state. The list leaves out further states, from +33 up. The atoms that count as magnetic here are all of the Fe and 3/4 of the Ni."]}}